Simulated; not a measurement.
{"formula": "ZnMoTeO6", "space_group": "P2_12_12", "property": "electronic permittivity and Born charges", "method": {"name": "HSE06 perturbation theory, with the ions held, on the structure from r²SCAN+rVV10", "program": "dft", "known_error": "In our tests of HSE06 on 19 crystals without moments, the electronic permittivity was typically 2% from the measured one, and at worst 35% too low."}, "notes": ["Those differ slightly, which adds to the error of any difference between the runs, and can by itself fail a check.", "The indices and the reflectance, at normal incidence, hold well below the gap and above the vibrations, and the polarisability is by Clausius and Mossotti's relation. A single permittivity is a mean over directions, and the single index and the reflectance follow from the mean electronic permittivity. The principal indices are listed lowest first, and the birefringence is their spread.", "Tensors have x along a and y in the plane of a and b, and a Born tensor is that of the atom at its site's listed position, with a row for each direction of the field. An element's sites are numbered in the structure's order.", "The structure's stability wasn't tested in HSE06.", "The values leave out spin–orbit coupling.", "The remaining notes are on the crystal's structure and ground state.", "In a wide-gap oxide of Ti, V, Nb, Ta, Mo or W, the gap in r²SCAN+rVV10 is typically 0 to 15% below the measured edge of absorption, by our tests."], "caution": "Some of these results are doubtful; see the notes after them.", "structure": {"cell": {"a": 5.019, "b": 5.241, "c": 8.812}, "sites": [["Zn", "2a", 0, 0, 0.0237], ["Mo", "2b", 0, 0.5, 0.6892], ["Te", "2b", 0, 0.5, 0.2478], ["O", "4c", 0.1523, 0.2845, 0.5721], ["O", "4c", 0.2238, 0.6745, 0.1072], ["O", "4c", 0.2367, 0.1772, 0.2068]], "relaxed_in": "r²SCAN+rVV10", "starting_structure": "a measured one from the Crystallography Open Database"}, "values": {"electronic_permittivity": 4.34, "refractive_index": 2.08, "principal_refractive_indices": [1.921, 2.134, 2.182], "birefringence": 0.262, "reflectance_below_the_gap": 0.123, "electronic_polarisability_Å3_per_formula_unit": 14.6, "electronic_permittivity_tensor": [[4.56, 0, 0], [0, 4.76, 0], [0, 0, 3.69]], "born_charges_e": [{"site": "Zn", "mean": 2.53, "tensor": [[2.52, 0.61, 0], [-0.28, 2.33, 0], [0, 0, 2.76]]}, {"site": "Mo", "mean": 5.11, "tensor": [[5.72, 0.11, 0], [0.99, 5.73, 0], [0, 0, 3.89]]}, {"site": "Te", "mean": 4.83, "tensor": [[5.17, -1.45, 0], [-0.79, 6.28, 0], [0, 0, 3.03]]}, {"site": "O1", "mean": -1.58, "tensor": [[-1.38, 1.06, 0.4], [0.96, -1.89, -0.66], [0.37, -0.57, -1.48]]}, {"site": "O2", "mean": -2.01, "tensor": [[-2.08, -0.09, 0.62], [-0.22, -2.08, 0.39], [0.47, 0.15, -1.88]]}, {"site": "O3", "mean": -2.64, "tensor": [[-3.24, 2.05, -0.73], [2.26, -3.2, 0.39], [-0.95, 0.59, -1.48]]}]}, "ground_state": {"method": "r²SCAN+rVV10", "program": "dft", "energy_above_hull_meV_per_atom": 13, "magnetic_order": "none"}, "notes_on_the_results": {"notes": ["The field's k-mesh was a little too coarse. So HSE06's response is corrected by two thirds of the change that r²SCAN shows from that mesh to a converged one, since HSE06's electronic permittivity changed by about that share in our tests. Uncorrected, the mean electronic permittivity is 4.32.", "Light that passes straight through the layers has indices of 2.134 and 2.182, which differ by 0.048."]}, "run_times": {"this_property": ["HSE06 single point (18 atoms, 18 k-points): 13 s on 16 vCPUs (AMD EPYC).", "HSE06 DFPT permittivity and Born charges with their ground state (18 atoms, 18 k-points): 7.7 min on 16 vCPUs (AMD EPYC).", "r²SCAN DFPT permittivity and Born charges with their ground state (18 atoms, 18 k-points): 43 s on 16 vCPUs (AMD EPYC).", "r²SCAN DFPT permittivity and Born charges with their ground state (18 atoms, 48 k-points, further k-points of its own for the field's response): 14 s on 16 vCPUs (AMD EPYC).", "Together these used 2.4 vCPU-hours."]}}